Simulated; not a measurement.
{"title": "First ligand exchange, on hydroxylated monoclinic HfO₂(-111), with 2.3 terminal OH and 2.3 bridging OH per nm²: Ta(NtBu)(NEt₂)₃ binds at O–H and loses NEt₂ as HNEt₂", "sort": "first ligand exchange", "process": "Steps of this sort occur in a precursor's half-cycle of atomic layer deposition. These molecules and this surface are one of many combinations that were calculated for comparison, and need not be a working process.", "equation": "O–H* + Ta(NtBu)(NEt₂)₃ → O–Ta(NtBu)(NEt₂)₂* + HNEt₂", "notation": "A star marks what is bound to the surface. NtBu is tert-butylimido and NEt₂ is diethylamido.", "surface": "hydroxylated monoclinic HfO₂(-111), with 2.3 terminal OH and 2.3 bridging OH per nm²", "molecules": ["Ta(NtBu)(NEt₂)₃, (tert-butylimido)tris(diethylamido)tantalum (TBTDET)", "HNEt₂, diethylamine"], "series": [{"series": "on several surfaces: Ta(NtBu)(NEt₂)₃ binds at X–H and loses NEt₂ as HNEt₂", "what_changes": "the surface", "here": "hydroxylated monoclinic HfO₂(-111), with 2.3 terminal OH and 2.3 bridging OH per nm²"}, {"series": "on hydroxylated monoclinic HfO₂(-111), with 2.3 terminal OH and 2.3 bridging OH per nm²: M(NtBu)(NEt₂)₃ binds at O–H and loses NEt₂ as HNEt₂", "what_changes": "the central atom M", "here": "Ta"}, {"series": "on hydroxylated monoclinic HfO₂(-111), with 2.3 terminal OH and 2.3 bridging OH per nm²: Ta(NtBu)L₃ binds at O–H and loses L as HL", "what_changes": "the ligand L", "here": "NEt₂"}], "method": {"slab": "The slab was cut from the bulk crystal, with 3 trilayers, of which the lowest is held. Water was split on it, at places that were sought with the learned potential PET-MAD and ranked in r²SCAN+rVV10. Its back has the same ending, which is held too. The cell has r²SCAN+rVV10's own lattice constants. A terminal OH can lean over to bridge two Hf at almost no change of energy, so an adsorbate can move it. On the like face of ZrO₂ every OH is bridging. For this record DFT relaxed all but the 45 held atoms of the slab's 126 (Hf₃₆H₁₂O₇₈), in a periodic cell of 11.87 by 12.09 Å at 114° (1.31 nm²) that is 30 Å high.", "dft": "Plane-wave PAW DFT in our DFT code, with a cutoff of 540 eV (around which the plane waves fade out), the Γ point alone, Gaussian smearing of 0.01 eV and a dipole correction. Each gas is one molecule in a box, at the same cutoff. Structures were converged on r²SCAN+rVV10's own forces, to 0.03 eV/Å unless a doubt says otherwise, by our optimiser, in which a learned potential only chooses the next point. Each energy is then a single point with a search for lower electronic states, magnetic ones included. The values in HSE06-D3(BJ), rev-vdW-DF2, RPBE and ωB97M-V are such single points on r²SCAN+rVV10's structures, and not those methods' own minima or saddles. RPBE has no dispersion term, so can put a state that dispersion binds, as it does a large adsorbed molecule, far too high.", "search": "Paths were searched with the potential PET-MAD (PET-MAD-S 1.6, learned from r²SCAN without spin), with D3(BJ) added. From 26 choices of reacting atoms it relaxed 224 poses with the bonds half made, tried to climb from 34 of them to saddles, and drove the bonds from 20 other starts, and found 31 paths, repeats included. The choices were of these sorts: at an OH bonded to one Hf, with that group's own hydrogen; at an OH bonded to two Hf, with that group's own hydrogen; at an OH bonded to two Hf, with the proton of a neighbour, an OH bonded to one Hf; at an OH bonded to one Hf, with the proton of a neighbour, an OH bonded to two Hf; at an O atom bonded to three Hf, with the proton of a neighbour, an OH bonded to two Hf; at an O atom bonded to three Hf, with the proton of a neighbour, an OH bonded to one Hf; at an OH bonded to one Hf, with that group's own hydrogen, from a start that also touches an O atom bonded to three Hf; at an OH bonded to two Hf, with that group's own hydrogen, from a start that also touches an OH bonded to one Hf; and 2 more. A second learned potential made 192 further searches for saddles and relaxed 200 poses of the adsorbed gas. 9 of the lowest paths were then tried in DFT. The record gives one that runs downhill from the gas if there is one, and otherwise the lowest, preferring those without side reactions. Each saddle has a negative curvature in DFT, and was followed down on both sides. A lower path, or another reaction altogether, may exist. Any barrier between the gas and the path's start wasn't searched for in DFT.", "zero_point_terms": "They are harmonic, from the vibrations of 18 atoms at and around the reacting bonds, with all the others held. Each is for r²SCAN+rVV10's own states, and needn't suit a method whose value is between others. None is given for a value whose free molecule isn't wholly among those atoms.", "warnings": "The optimiser's points go through the program's interface for dynamics, which can warn of a trajectory's energy whenever the search jumps to an unrelated structure. A real change of electronic state at a given structure shows against its single point, and is then listed as a doubt."}, "known_errors": ["This sort of step missed our check against measurements. Against 4 measured apparent activation energies, of silanes with silica's OH and of water with Al–CH₃, with zero-point terms added, r²SCAN+rVV10 was off by 0.27 eV on average (31% of their mean size), and too low in 2. On the same structures the error was 0.26 eV (30%) in HSE06-D3(BJ), 0.28 eV (33%) in rev-vdW-DF2, 0.48 eV (56%) in RPBE. Of 5 differences over 0.3 eV between those cases, r²SCAN+rVV10 had the right sign in 3, and was off by 0.45 eV (55%) on average. One reference was measured in supercritical CO₂, and one is our slope through two measured rates. No barrier of a metal precursor, or on a nitride, was checked. As a rough test of energies, one molecule's ligand exchanges in r²SCAN+rVV10 released this share of a whole cycle's measured heat, which includes the film's condensation: 72% for Al₂O₃.", "In 97 random steps of this kind, searched with one potential, a second search with twice the tries found a path more than 0.1 eV lower, or one with no barrier, in 16, where barriers averaged 0.9 eV. Three slower ones hadn't ended, and neither search can find a mechanism that wasn't among its routes.", "On our structures, mostly of non-metals, VASP's single points repeated 133 of r²SCAN+rVV10's barriers to 0.008 eV on average (1% of their mean size), and 159 reaction energies to 0.012 eV (1%). A finer k-mesh moved such values by under 0.01 eV on average (under 1%), and by 0.17 eV at most.", "Energies are electronic ones, extrapolated to no smearing, with no zero-point, thermal or entropy terms and no spin–orbit coupling. They hold for this slab and coverage, and the slab's size wasn't varied for this case."], "doubts": ["Some of these results are doubtful; see the notes after them."], "reacting_bonds": {"site_and_mechanism": "at an OH bonded to one Hf, with that group's own hydrogen, from a start that also touches an OH bonded to two Hf (as the search began, since a pair that it drew together doesn't meet on the path)", "bonds_to_form": ["H125–N144", "Ta127–O122"], "bonds_to_break": ["O122–H125"], "pairs_that_the_search_drew_together": ["Ta127–O116"], "bonds_free_to_break_or_stay": ["Ta127–N144"]}, "outcome": "One saddle was found on the path. The path's largest rise is from the path's end to the products apart.", "values": [{"quantity": "barrier", "definition": "The energy of the saddle less that of the path's start.", "eV": {"r²SCAN+rVV10": 0.19, "HSE06-D3(BJ)": 0.18, "rev-vdW-DF2": 0.15, "RPBE": 0.13, "ωB97M-V": 0.23}, "agreement": "The slab's 4 methods with dispersion span 0.08 eV, or 42% of r²SCAN+rVV10's value.", "zero_point_term_to_add_eV": {"r²SCAN+rVV10": -0.09}}, {"quantity": "saddle's energy from the gas", "definition": "The energy of the saddle less that of the reactants apart. It's negative where the saddle lies below the gas's level.", "eV": {"r²SCAN+rVV10": -1.73, "HSE06-D3(BJ)": -1.96, "rev-vdW-DF2": -1.27, "RPBE": 1.75, "ωB97M-V": -1.76}, "agreement": "The slab's 4 methods with dispersion agree on the sign, and span 0.69 eV, or 40% of r²SCAN+rVV10's value. RPBE, without dispersion, has the opposite sign to r²SCAN+rVV10."}, {"quantity": "reverse barrier", "definition": "The energy of the saddle less that of the path's end.", "eV": {"r²SCAN+rVV10": 0.8, "HSE06-D3(BJ)": 0.8, "rev-vdW-DF2": 0.78, "RPBE": 0.76, "ωB97M-V": 0.89}, "agreement": "The slab's 4 methods with dispersion span 0.11 eV, or 14% of r²SCAN+rVV10's value.", "zero_point_term_to_add_eV": {"r²SCAN+rVV10": -0.17}}, {"quantity": "largest rise", "definition": "Each method's own largest rise from one state to a later one, between the reactants and the products, among the states that it calculated. In r²SCAN+rVV10 it's from the path's end to the products apart.", "eV": {"r²SCAN+rVV10": 0.78, "HSE06-D3(BJ)": 0.66, "rev-vdW-DF2": 0.56, "RPBE": 1.75, "ωB97M-V": 0.86}, "agreement": "The slab's 4 methods with dispersion span 0.30 eV, or 38% of r²SCAN+rVV10's value."}, {"quantity": "adsorption energy", "definition": "The energy of the path's start less that of the reactants apart. It's negative where the gas binds, before it reacts. Only places near the reacting sites were searched.", "eV": {"r²SCAN+rVV10": -1.91, "HSE06-D3(BJ)": -2.15, "rev-vdW-DF2": -1.41, "RPBE": 1.63, "ωB97M-V": -1.99}, "agreement": "The slab's 4 methods with dispersion agree on the sign, and span 0.74 eV, or 39% of r²SCAN+rVV10's value. RPBE, without dispersion, has the opposite sign to r²SCAN+rVV10."}, {"quantity": "reaction energy", "definition": "The energy of the products apart less that of the reactants apart. It's negative where the step releases energy. The surface after was relaxed from this path's end, and may not be in its lowest form.", "eV": {"r²SCAN+rVV10": -1.74, "HSE06-D3(BJ)": -2.11, "rev-vdW-DF2": -1.49, "RPBE": -0.37, "ωB97M-V": -1.79}, "agreement": "The slab's 4 methods with dispersion agree on the sign, and span 0.62 eV, or 36% of r²SCAN+rVV10's value. RPBE, without dispersion, has the same sign as r²SCAN+rVV10."}, {"quantity": "reaction energy to the lowest product found", "definition": "The same equation's energy, to the lowest product of a separate search over sites and conformers, which a learned potential proposed and DFT relaxed. No path to that product was calculated. This case's series take this value. Its route or site, before it relaxed: at an OH bonded to one Hf, with the proton of a neighbour, an OH bonded to two Hf. In it O115 is bonded to H124, Hf108 and Hf92; O121 is bonded to Ta127 and Hf97; H124 is bonded to O115; Ta127 is bonded to O121, N132, N174, N159 and O109. It's the lower of the two in r²SCAN+rVV10, but in RPBE the product of the plain reaction energy lies lower.", "eV": {"r²SCAN+rVV10": -2.73, "HSE06-D3(BJ)": -2.96, "rev-vdW-DF2": -2.13, "RPBE": 0.32, "ωB97M-V": -2.89}, "agreement": "The slab's 4 methods with dispersion agree on the sign, and span 0.83 eV, or 30% of r²SCAN+rVV10's value. RPBE, without dispersion, has the opposite sign to r²SCAN+rVV10."}, {"quantity": "reaction energy before anything leaves", "definition": "The energy of the path's end less that of the reactants apart.", "eV": {"r²SCAN+rVV10": -2.52, "HSE06-D3(BJ)": -2.77, "rev-vdW-DF2": -2.05, "RPBE": 1.0, "ωB97M-V": -2.65}, "agreement": "The slab's 4 methods with dispersion agree on the sign, and span 0.72 eV, or 29% of r²SCAN+rVV10's value. RPBE, without dispersion, has the opposite sign to r²SCAN+rVV10."}, {"quantity": "desorption energy of what leaves", "definition": "The energy of the products apart less that of the path's end. It includes the surface's relaxation afterwards, and no barrier to it was searched for.", "eV": {"r²SCAN+rVV10": 0.78, "HSE06-D3(BJ)": 0.66, "rev-vdW-DF2": 0.56, "RPBE": -1.37, "ωB97M-V": 0.86}, "agreement": "The slab's 4 methods with dispersion agree on the sign, and span 0.30 eV, or 38% of r²SCAN+rVV10's value. RPBE, without dispersion, has the opposite sign to r²SCAN+rVV10."}], "rate_constants": {"about": "log₁₀ of rates in s⁻¹ over one saddle at one site, by harmonic transition-state theory. Each takes its method's energies, and r²SCAN+rVV10's quantum vibrations of the atoms that the zero-point terms cover, with those under 50 cm⁻¹ raised to that. The spread is that of the methods with dispersion. It isn't the whole error, since tunnelling, other paths, anharmonic motion and the other atoms' entropy are left out. None is given where a barrier is too low for the theory, or from a molecule that the method binds by under 3kT. They haven't been checked against measurements, and aren't rates of growth or etching.", "tables": [{"of": "From the path's start over the saddle. The molecule can desorb instead, so this doesn't rank gases by how readily they react. Another stretch of the step rises by more than this barrier, so the whole step can be slower.", "rates": [{"celsius": 100, "log10_per_second": {"r²SCAN+rVV10": 11.4, "HSE06-D3(BJ)": 11.5, "rev-vdW-DF2": 12.0, "RPBE": null, "ωB97M-V": 10.8}, "spread_in_decades": 1.2}, {"celsius": 200, "log10_per_second": {"r²SCAN+rVV10": 11.8, "HSE06-D3(BJ)": 11.8, "rev-vdW-DF2": null, "RPBE": null, "ωB97M-V": 11.3}}, {"celsius": 300, "log10_per_second": {"r²SCAN+rVV10": 12.0, "HSE06-D3(BJ)": 12.0, "rev-vdW-DF2": null, "RPBE": null, "ωB97M-V": 11.6}}, {"celsius": 400, "log10_per_second": {"r²SCAN+rVV10": 12.1, "HSE06-D3(BJ)": 12.1, "rev-vdW-DF2": null, "RPBE": null, "ωB97M-V": 11.8}}]}, {"of": "Backwards from the path's end over the saddle. The molecule can desorb instead, so this doesn't rank gases by how readily they react.", "rates": [{"celsius": 100, "log10_per_second": {"r²SCAN+rVV10": 4.3, "HSE06-D3(BJ)": 4.2, "rev-vdW-DF2": 4.5, "RPBE": null, "ωB97M-V": 3.0}, "spread_in_decades": 1.5}, {"celsius": 200, "log10_per_second": {"r²SCAN+rVV10": 6.1, "HSE06-D3(BJ)": 6.1, "rev-vdW-DF2": 6.3, "RPBE": null, "ωB97M-V": 5.1}, "spread_in_decades": 1.2}, {"celsius": 300, "log10_per_second": {"r²SCAN+rVV10": 7.4, "HSE06-D3(BJ)": 7.3, "rev-vdW-DF2": 7.5, "RPBE": null, "ωB97M-V": 6.5}, "spread_in_decades": 1.0}, {"celsius": 400, "log10_per_second": {"r²SCAN+rVV10": 8.2, "HSE06-D3(BJ)": 8.2, "rev-vdW-DF2": 8.4, "RPBE": null, "ωB97M-V": 7.5}, "spread_in_decades": 0.9}]}]}, "notes": ["The first path began above the adsorbed complex, and had its top at -1.65 eV from the reactants apart in r²SCAN+rVV10. So the potential also drove the step's bonds from that complex, and DFT tried the lowest of those paths. This record gives the second path. The first's last energy is -0.63 eV."], "states": {"about": "All of these are r²SCAN+rVV10's, unless a key names another method. An atom's number is its place in the cell, and a bonded neighbour is any atom within about 1.3 times the sum of the covalent radii, which at a saddle can be a mere contact. Energies count from the surface before the step, with any arriving gas far away. An imaginary wavenumber is from DFT's curvature along a direction that the optimiser's model gave, so its size is a lower limit. Stiff vibrations are the harmonic ones above 1300 cm⁻¹, of the atoms around the reacting bonds alone. A slab's gap and edges are those of the whole thin slab at its k-points, surface states and underside included, so they aren't the material's own. Where a molecule has no bound empty level, its LUMO is a state of its box. The dipole is the whole cell's, and is positive where its positive end is on top.", "in_order": [{"state": "the surface before the step", "is": "a minimum", "lengths_Å": {"O122–H125": 0.96}, "stiff_vibrations_per_cm": [3174, 3841], "bonded_neighbours_Å": {"O116": "H119 0.99, Hf107 2.12, Hf91 2.17", "O122": "H125 0.96, Hf98 2.03", "H125": "O122 0.96"}, "bader_charges_e": {"O116": -1.32, "O122": -1.25, "H125": 0.57}, "gap_eV": {"r²SCAN+rVV10": 4.86, "HSE06-D3(BJ)": 5.98}, "band_edges_from_the_vacuum_eV": {"r²SCAN+rVV10": {"highest_filled": -7.01, "lowest_empty": -2.15}, "HSE06-D3(BJ)": {"highest_filled": -7.74, "lowest_empty": -1.76}}, "dipole_e_Å": 0.01}, {"state": "the arriving gas", "is": "a molecule of TaC₁₆H₃₉N₄", "lengths_Å": {"Ta127–N144": 1.98}, "bonded_neighbours_Å": {"Ta127": "N132 1.78, N144 1.98, N159 2.00, N174 2.02", "N144": "C143 1.46, C145 1.46, Ta127 1.98"}, "bader_charges_e": {"Ta127": 2.5, "N144": -1.24}, "homo_lumo_gap_eV": {"r²SCAN+rVV10": 4.31, "HSE06-D3(BJ)": 4.84}}, {"state": "the path's start", "is": "a minimum", "energy_eV": -1.91, "lengths_Å": {"H125–N144": 2.0, "Ta127–O122": 2.18, "O122–H125": 0.98, "Ta127–O116": 3.56, "Ta127–N144": 2.08}, "bonded_neighbours_Å": {"O116": "H119 1.02, Hf107 2.11, Hf91 2.11", "O122": "H125 0.98, Hf98 2.10, Ta127 2.18", "H125": "O122 0.98", "Ta127": "N132 1.83, N174 2.01, N159 2.06, N144 2.08, O122 2.18", "N144": "C145 1.45, C143 1.46, Ta127 2.08"}, "bader_charges_e": {"O116": -1.34, "O122": -1.31, "H125": 0.61, "Ta127": 2.62, "N144": -1.21, "sum over the atoms from the gas": 0.03}, "gap_eV": {"r²SCAN+rVV10": 2.77, "HSE06-D3(BJ)": 3.66}, "dipole_e_Å": 0.2}, {"state": "the saddle", "is": "a saddle", "energy_eV": -1.73, "lengths_Å": {"H125–N144": 1.39, "Ta127–O122": 2.12, "O122–H125": 1.14, "Ta127–O116": 3.58, "Ta127–N144": 2.2}, "angles_deg": {"O122–H125–N144": 148, "Ta127–N144–H125": 69, "H125–O122–Ta127": 75, "N144–Ta127–O122": 68}, "imaginary_wavenumber_per_cm": 836, "bonded_neighbours_Å": {"O116": "H119 1.00, Hf107 2.12, Hf91 2.13", "O122": "H125 1.14, Hf98 2.03, Ta127 2.12", "H125": "O122 1.14, Ta127 2.13", "Ta127": "N132 1.81, N174 2.01, N159 2.02, N144 2.20, O122 2.12, H125 2.13", "N144": "C145 1.46, C143 1.46, Ta127 2.20"}, "bader_charges_e": {"O116": -1.34, "O122": -1.31, "H125": 0.56, "Ta127": 2.62, "N144": -1.23}, "gap_eV": {"r²SCAN+rVV10": 3.34, "HSE06-D3(BJ)": 4.29}, "dipole_e_Å": 0.43}, {"state": "the path's end", "is": "a minimum", "energy_eV": -2.52, "lengths_Å": {"H125–N144": 1.03, "Ta127–O122": 1.94, "O122–H125": 2.05, "Ta127–O116": 3.52, "Ta127–N144": 2.44}, "bonded_neighbours_Å": {"O116": "H119 1.02, Hf107 2.11, Hf91 2.12", "O122": "Ta127 1.94, Hf98 1.98", "H125": "N144 1.03", "Ta127": "N132 1.83, N159 2.02, N174 2.04, N144 2.44, O122 1.94", "N144": "H125 1.03, C143 1.49, C145 1.50, Ta127 2.44"}, "bader_charges_e": {"O116": -1.34, "O122": -1.27, "H125": 0.44, "Ta127": 2.64, "N144": -1.11}, "gap_eV": {"r²SCAN+rVV10": 3.24, "HSE06-D3(BJ)": 4.18}, "dipole_e_Å": 0.44}, {"state": "the surface after the step", "is": "a minimum", "lengths_Å": {"Ta127–O122": 1.86, "Ta127–O116": 3.51}, "stiff_vibrations_per_cm": [2778], "bonded_neighbours_Å": {"O116": "H119 1.01, Hf107 2.11, Hf91 2.13", "O122": "Ta127 1.86, Hf98 1.99", "Ta127": "N132 1.83, N159 1.98, N174 1.99, O122 1.86"}, "bader_charges_e": {"O116": -1.34, "O122": -1.25, "Ta127": 2.61}, "gap_eV": {"r²SCAN+rVV10": 3.34, "HSE06-D3(BJ)": 4.33}, "band_edges_from_the_vacuum_eV": {"r²SCAN+rVV10": {"highest_filled": -5.01, "lowest_empty": -1.68}, "HSE06-D3(BJ)": {"highest_filled": -5.61, "lowest_empty": -1.28}}, "dipole_e_Å": 0.38}, {"state": "the leaving gas", "is": "a molecule of C₄H₁₁N", "lengths_Å": {"H125–N144": 1.02}, "bonded_neighbours_Å": {"H125": "N144 1.02", "N144": "H125 1.02, C145 1.45, C143 1.45"}, "bader_charges_e": {"H125": 0.33, "N144": -1.04}, "homo_lumo_gap_eV": {"r²SCAN+rVV10": 5.14, "HSE06-D3(BJ)": 5.57}}]}, "structures": {"about": "Positions in Å of the reacting groups and the atoms that hold them, with the vacuum along +z. The slab is periodic in its plane, so two bonded atoms may be printed a cell apart. The minima and saddles are r²SCAN+rVV10's.", "the path's start": "Hf91 2.13 9.04 14.51; Hf98 2.64 12.99 14.74; Hf107 -0.58 10.82 15.09; O116 1.09 10.00 16.07; H119 1.46 10.10 17.02; O122 2.61 12.86 16.84; H125 3.57 12.75 16.93; Ta127 2.31 11.95 18.79; C128 0.41 8.32 18.86; C129 1.84 8.80 19.13; C130 2.82 7.84 18.45; C131 2.08 8.78 20.64; N132 2.03 10.15 18.62; H133 -0.31 8.94 19.39; H134 0.19 8.36 17.79; H135 0.29 7.28 19.20; H136 3.85 8.20 18.55; H137 2.74 6.84 18.90; H138 2.58 7.75 17.39; H139 1.41 9.49 21.14; H140 1.91 7.79 21.06; H141 3.11 9.07 20.87; C142 5.93 10.17 19.15; C143 5.27 11.05 18.09; N144 4.38 12.08 18.63; C145 4.97 13.40 18.71; C146 6.32 13.50 19.41; H147 6.54 10.76 19.83; H148 6.56 9.41 18.67; H149 5.16 9.66 19.75; H150 6.05 11.50 17.47; H151 4.67 10.37 17.45; H152 5.12 13.85 17.69; H153 4.25 14.06 19.21; H154 6.25 13.14 20.44; H155 7.08 12.92 18.89; H156 6.65 14.54 19.42; C157 -1.57 11.32 18.34; C158 -0.64 12.14 19.23; N159 0.46 12.80 18.53; C160 0.06 14.04 17.88; C161 0.01 15.28 18.78; H162 -2.11 11.95 17.64; H163 -0.98 10.57 17.79; H164 -2.31 10.77 18.93; H165 -1.24 12.88 19.78; H166 -0.21 11.48 20.00; H167 -0.94 13.91 17.42; H168 0.80 14.25 17.09; H169 0.99 15.48 19.22; H170 -0.71 15.16 19.59; H171 -0.27 16.15 18.18; C172 3.06 11.46 22.95; C173 3.48 11.99 21.58; N174 2.38 12.47 20.74; C175 1.53 13.43 21.43; C176 2.24 14.72 21.84; H177 2.70 12.26 23.61; H178 2.27 10.72 22.86; H179 3.92 10.99 23.44; H180 4.00 11.20 21.04; H181 4.22 12.79 21.72; H182 0.70 13.69 20.77; H183 1.08 12.97 22.32; H184 2.70 15.20 20.98; H185 1.53 15.42 22.28; H186 3.03 14.53 22.58", "the saddle": "Hf91 2.14 9.03 14.50; Hf98 2.65 12.99 14.80; Hf107 -0.59 10.83 15.07; O116 1.08 10.00 16.08; H119 1.44 10.16 16.99; O122 2.55 12.85 16.82; H125 3.58 12.61 17.24; Ta127 2.20 12.08 18.77; C128 0.27 8.51 18.95; C129 1.72 8.94 19.22; C130 2.67 7.95 18.52; C131 1.97 8.89 20.73; N132 1.95 10.28 18.73; H133 -0.42 9.16 19.48; H134 0.05 8.56 17.88; H135 0.11 7.48 19.28; H136 3.71 8.26 18.64; H137 2.54 6.95 18.94; H138 2.44 7.90 17.46; H139 1.33 9.62 21.24; H140 1.76 7.90 21.13; H141 3.01 9.14 20.96; C142 5.79 10.34 19.13; C143 5.24 11.18 17.99; N144 4.35 12.28 18.35; C145 4.98 13.58 18.54; C146 6.29 13.62 19.31; H147 6.37 10.94 19.84; H148 6.45 9.57 18.72; H149 4.98 9.86 19.67; H150 6.08 11.57 17.39; H151 4.65 10.49 17.36; H152 5.18 14.06 17.55; H153 4.25 14.25 19.03; H154 6.16 13.26 20.33; H155 7.06 13.03 18.82; H156 6.65 14.65 19.35; C157 -1.74 11.55 18.46; C158 -0.74 12.31 19.33; N159 0.36 12.92 18.59; C160 0.00 14.14 17.89; C161 -0.07 15.41 18.74; H162 -2.26 12.20 17.76; H163 -1.22 10.76 17.90; H164 -2.49 11.05 19.09; H165 -1.28 13.08 19.90; H166 -0.32 11.63 20.08; H167 -0.98 14.00 17.41; H168 0.76 14.32 17.11; H169 0.90 15.64 19.17; H170 -0.80 15.32 19.55; H171 -0.35 16.26 18.11; C172 3.11 11.63 22.87; C173 3.51 12.10 21.48; N174 2.42 12.67 20.68; C175 1.70 13.74 21.37; C176 2.54 15.00 21.61; H177 2.90 12.47 23.54; H178 2.23 10.99 22.84; H179 3.93 11.06 23.31; H180 3.92 11.26 20.92; H181 4.33 12.82 21.57; H182 0.83 14.00 20.78; H183 1.33 13.38 22.34; H184 2.89 15.41 20.66; H185 1.94 15.76 22.11; H186 3.41 14.79 22.24", "the path's end": "Hf91 2.14 9.04 14.51; Hf98 2.65 12.99 14.87; Hf107 -0.58 10.83 15.07; O116 1.08 10.01 16.07; H119 1.46 10.18 17.00; O122 2.50 12.95 16.84; H125 4.44 12.42 17.27; Ta127 2.24 12.17 18.59; C128 0.38 8.54 18.92; C129 1.82 9.03 19.15; C130 2.77 8.02 18.48; C131 2.09 9.05 20.65; N132 2.00 10.36 18.59; H133 -0.33 9.19 19.46; H134 0.12 8.54 17.86; H135 0.26 7.52 19.30; H136 3.80 8.36 18.53; H137 2.69 7.05 18.96; H138 2.50 7.89 17.43; H139 1.42 9.77 21.14; H140 1.93 8.07 21.10; H141 3.12 9.36 20.86; C142 5.88 10.21 19.32; C143 5.52 11.01 18.08; N144 4.65 12.21 18.25; C145 5.32 13.47 18.70; C146 6.70 13.37 19.33; H147 6.45 10.79 20.04; H148 6.49 9.36 19.00; H149 4.99 9.82 19.81; H150 6.43 11.28 17.54; H151 4.92 10.33 17.45; H152 5.40 14.13 17.83; H153 4.64 13.98 19.39; H154 6.66 12.89 20.31; H155 7.40 12.85 18.69; H156 7.08 14.39 19.47; C157 -1.71 11.49 18.51; C158 -0.72 12.28 19.36; N159 0.35 12.91 18.59; C160 -0.07 14.11 17.89; C161 -0.08 15.41 18.70; H162 -2.24 12.13 17.81; H163 -1.17 10.71 17.95; H164 -2.44 10.98 19.14; H165 -1.27 13.04 19.93; H166 -0.26 11.62 20.10; H167 -1.08 13.95 17.48; H168 0.65 14.27 17.07; H169 0.92 15.67 19.04; H170 -0.74 15.34 19.57; H171 -0.43 16.23 18.06; C172 3.33 11.83 22.68; C173 3.70 12.30 21.27; N174 2.59 12.84 20.48; C175 1.90 13.93 21.16; C176 2.71 15.23 21.24; H177 3.12 12.66 23.35; H178 2.46 11.18 22.65; H179 4.17 11.27 23.10; H180 4.13 11.47 20.72; H181 4.51 13.04 21.37; H182 0.97 14.12 20.63; H183 1.62 13.62 22.17; H184 2.97 15.58 20.24; H185 2.13 16.01 21.74; H186 3.63 15.10 21.81"}, "notes_on_the_results": {"doubts": ["In the saddle the molecule comes within 2.8 Å of its periodic image, so the values are those of a crowded layer.", "This path's product lies 1.0 eV above the lowest that was found in r²SCAN+rVV10, so the rise to it is this path's alone, and the step's may be far lower."]}, "run_times": ["search for the step's paths with the learned potential PET-MAD and D3(BJ) (186 atoms): 12,840 s on 16 vCPUs (AMD EPYC).", "first guesses at the step's saddles with the learned potential PET-MAD and D3(BJ) (186 atoms): 1,236 s on 16 vCPUs (AMD EPYC).", "searches for saddles and their ends with a learned potential, and not DFT, 3 runs (186 atoms): 39 to 568 s each on one shared H100.", "turning groups about their bonds, with no energies: 4 s on 4 vCPUs (Intel Xeon).", "relaxations with a learned potential, and not DFT, 2 runs (170 to 186 atoms): 54 to 89 s each on one shared H100.", "checks of the proposed structures with the learned potential PET-MAD and D3(BJ), 2 runs (186 atoms): 205 to 945 s each on 8 vCPUs (AMD EPYC).", "r²SCAN+rVV10 relaxation in our DFT code, with the learned potential PET-MAD choosing the steps, 11 runs (126 to 186 atoms): 46 to 430 s each on 16 vCPUs (AMD EPYC, Intel Xeon).", "r²SCAN+rVV10 single point in our DFT code, with a search for lower electronic states, 17 runs (126 to 186 atoms): 105 to 1,024 s each on 16 vCPUs (AMD EPYC, Intel Xeon).", "r²SCAN+rVV10 relaxation of a molecule in our DFT code, with the learned potential PET-MAD choosing the steps (60 atoms): 102 s on 16 vCPUs (AMD EPYC).", "r²SCAN+rVV10 single point of a molecule in our DFT code, with a search for lower electronic states (60 atoms): 69 s on 16 vCPUs (AMD EPYC).", "r²SCAN+rVV10 search for saddles and their ends in our DFT code, with the learned potential PET-MAD choosing the steps, 2 runs (186 atoms): 907 to 3,038 s each on 16 vCPUs (AMD EPYC, Intel Xeon).", "search for the lowest product with the learned potential PET-MAD and D3(BJ) (186 atoms): 1,271 s on 16 vCPUs (AMD EPYC).", "relaxations with the learned potential PET-MAD and D3(BJ) (170 atoms): 272 s on 16 vCPUs (AMD EPYC).", "r²SCAN+rVV10 relaxation of a molecule in our DFT code, with the learned potential PET-MAD choosing the steps, 3 runs (16 atoms): 29 to 64 s each on 8 vCPUs (AMD EPYC).", "r²SCAN+rVV10 single point of a molecule in our DFT code, with a search for lower electronic states, 3 runs (16 atoms): 32 to 53 s each on 8 vCPUs (AMD EPYC).", "rev-vdW-DF2 single point in our DFT code, with a search for lower electronic states, 2 runs (126 to 170 atoms): 72 to 91 s each on 16 vCPUs (AMD EPYC).", "RPBE single point in our DFT code, with a search for lower electronic states, 2 runs (126 to 170 atoms): 60 to 169 s each on 16 vCPUs (AMD EPYC, Intel Xeon).", "HSE06-D3(BJ) single point in our DFT code, with a search for lower electronic states (170 atoms): 27 s on one H100.", "ωB97M-V single point in our DFT code, with a search for lower electronic states (170 atoms): 82 s on one H100.", "rev-vdW-DF2 single point of a molecule in our DFT code, with a search for lower electronic states (60 atoms): 58 s on 16 vCPUs (AMD EPYC).", "RPBE single point of a molecule in our DFT code, with a search for lower electronic states (60 atoms): 29 s on 16 vCPUs (AMD EPYC).", "HSE06-D3(BJ) single point of a molecule in our DFT code, with a search for lower electronic states (60 atoms): 14 s on one H200.", "ωB97M-V single point of a molecule in our DFT code, with a search for lower electronic states (60 atoms): 56 s on one H200.", "rev-vdW-DF2 single point of a molecule in our DFT code, with a search for lower electronic states, 2 runs (16 atoms): 32 to 55 s each on 8 vCPUs (AMD EPYC 9755, Intel Xeon).", "RPBE single point of a molecule in our DFT code, with a search for lower electronic states, 2 runs (16 atoms): 31 to 34 s each on 8 vCPUs (Intel Xeon).", "HSE06-D3(BJ) single point of a molecule in our DFT code, with a search for lower electronic states, 2 runs (16 atoms): 67 to 69 s each on 8 vCPUs (Intel Xeon).", "ωB97M-V single point of a molecule in our DFT code, with a search for lower electronic states, 2 runs (16 atoms): 134 to 184 s each on 8 vCPUs (Intel Xeon).", "HSE06-D3(BJ) single point in our DFT code, with a search for lower electronic states (126 atoms): 18 s on one H200.", "ωB97M-V single point in our DFT code, with a search for lower electronic states (126 atoms): 56 s on one H200.", "rev-vdW-DF2 single points on 5 structures in our DFT code, with a search for lower electronic states (186 atoms): 599 s on 16 vCPUs (AMD EPYC).", "RPBE single points on 5 structures in our DFT code, with a search for lower electronic states (186 atoms): 353 s on 16 vCPUs (AMD EPYC).", "HSE06-D3(BJ) single points on 5 structures in our DFT code, with a search for lower electronic states (186 atoms): 132 s on one H100.", "ωB97M-V single points on 5 structures in our DFT code, with a search for lower electronic states (186 atoms): 355 s on one H100.", "r²SCAN+rVV10 force constants by finite differences in our DFT code, 12 runs (60 to 186 atoms): 457 to 5,860 s each on 16 vCPUs (AMD EPYC, Intel Xeon).", "r²SCAN+rVV10 force constants by finite differences in our DFT code, 2 runs (16 atoms): 303 to 467 s each on 8 vCPUs (Intel Xeon).", "search for paths from the adsorbed complex with the learned potential PET-MAD and D3(BJ) (186 atoms): 3,591 s on 8 vCPUs (AMD EPYC).", "r²SCAN+rVV10 search for a saddle in our DFT code, with the learned potential PET-MAD choosing the steps (186 atoms): 183 s on 16 vCPUs (AMD EPYC).", "rev-vdW-DF2 single points on 4 structures in our DFT code, with a search for lower electronic states (186 atoms): 563 s on 16 vCPUs (AMD EPYC).", "RPBE single points on 4 structures in our DFT code, with a search for lower electronic states (186 atoms): 264 s on 16 vCPUs (AMD EPYC).", "HSE06-D3(BJ) single points on 4 structures in our DFT code, with a search for lower electronic states (186 atoms): 97 s on one H100.", "ωB97M-V single points on 4 structures in our DFT code, with a search for lower electronic states (186 atoms): 254 s on one H100."]}